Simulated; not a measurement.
{"formula": "CsNpSiS4", "space_group": "P-1", "property": "refractive index and optical absorption", "method": {"name": "r²SCAN+rVV10 by independent particles, moved to HSE06's gap, without excitons, local fields, phonons or spin–orbit coupling", "program": "dft", "known_error": "We have no test on magnets, and in our tests on 54 other crystals with direct gaps over 1.2 eV, it missed the refractive index measured below the gap by 3% on average."}, "notes": ["In a magnet one shift for all transitions is crude, and those within an ion's own shell, which colour many such crystals, are missing. With Np, spin–orbit coupling could lower the edge by anything from almost nothing to about 1.2 eV, and no value from this spectrum is corrected for that. If p, d or f levels of Np form a band edge, spin–orbit coupling mixes them, which can brighten a weak or forbidden transition, though not one that parity forbids. r²SCAN+rVV10 misplaces the f levels of Np, so the transitions from or to them are unreliable.", "Spin–orbit coupling, which is left out, splits a partly filled f shell, and may change the gap and this spectrum markedly.", "The onsets share the error of HSE06's gap. We have no test on such magnets, and in our tests on four magnetic dioxides of actinides HSE06 missed the measured gap by 0.3 eV on average.", "Coordinates of k are in the reciprocal axes of the conventional cell.", "The remaining notes are on the crystal's structure and ground state.", "A partly filled 5f shell has several states in r²SCAN, and a calculation can end in one that is up to 0.1 eV per atom above the lowest, with another gap and another ranking of the magnetic orders. An order of the 5f electrons can distort a crystal far more here than it really does: in our tests it strained a cubic one by 3.5%.", "The ground state's moments on neptunium are the spins alone, without the orbital moments that spin–orbit coupling brings. The real moments on neptunium, and their order, may be quite different, or they may vanish.", "r²SCAN puts the filled 5f levels of neptunium too high and the empty ones too low, so the real gap may be much wider than r²SCAN's.", "With spin–orbit coupling a gap in r²SCAN+rVV10 is usually too narrow, so it needn't be nearer the real one than the gap without.", "r²SCAN+rVV10 can choose the wrong magnetic order, or give one to a crystal that really has none."], "caution": "The crystal's structure or ground state is in some doubt; see the notes after the results.", "values": {"refractive_index_at_long_wavelengths": 2.14, "electronic_permittivity": 4.56, "refractive_index_at_589_nm": 2.21, "refractive_index_at_589_nm_by_polarisation": {"at 47° from c": 2.16, "at 37° from b": 2.21, "at 15° from a": 2.28}, "birefringence_at_long_wavelengths": 0.093, "birefringence_at_589_nm": 0.12, "abbe_number": 18, "onset_of_direct_absorption_at_1_per_μm_eV": 3.19, "onset_above_band_gap_eV": 0.03, "onset_of_direct_absorption_at_10_per_μm_eV": 3.78, "direct_absorption_at_589_nm_per_μm": 0, "efficiency_of_an_ideal_solar_cell_0.5_μm_thick_by_direct_absorption_percent": 2.8}, "structure": {"cell": {"a": 6.406, "b": 6.714, "c": 9.404, "alpha": 89.72, "beta": 70.39, "gamma": 85.38}, "sites": [["Cs", "2i", 0.2207, 0.2507, 0.0654], ["Np", "2i", 0.2718, 0.2809, 0.544], ["Si", "2i", 0.2954, 0.7477, 0.3264], ["S", "2i", 0.0968, 0.7609, 0.1882], ["S", "2i", 0.0978, 0.7289, 0.558], ["S", "2i", 0.473, 0.5092, 0.7183], ["S", "2i", 0.4967, 0.9913, 0.3005]], "relaxed_in": "r²SCAN+rVV10", "starting_structure": "a calculated one from the Alexandria database"}, "ground_state": {"method": "r²SCAN+rVV10", "program": "dft", "energy_above_hull_meV_per_atom": 0, "magnetic_order": "antiferromagnetic", "kind_of_order_is_decided_in_this_method": false}, "notes_on_the_results": {"notes": ["Every transition is moved up by 1.28 eV, which makes the least direct gap 3.19 eV, as in HSE06. The band gap in HSE06 is 3.16 eV, and without phonons nothing is absorbed between the two.", "The transition across r²SCAN+rVV10's least direct gap, at a point near k = (0.36, 0.5, −0.04), is weak: its Kane energy 2|p|²/m is 0.02 eV, as a mean over polarisations. No transition at that point up to 3.0 eV higher has a mean Kane energy of 1 eV.", "The polarisations' onsets lie close together: their spread, from where one reaches 1 per μm to where all do, is 0.02 eV.", "Up to 10 eV, the mean ε₂, smoothed by 0.1 eV, has peaks of 1.2 at 3.9 eV and 7.7 at 8.4 eV.", "Sunlight (AM1.5G) offers 1.2 mA/cm² above the band gap of 3.16 eV, of which a film 500 nm thick on a mirror, with no reflection at its front, absorbs 1.1. With only the radiative loss of a perfect absorber with that gap, a film's efficiency would be 2.8%.", "The remaining notes are on the crystal's structure and ground state.", "The crystal's relaxation began in space group P2_1/m with 14 atoms in the primitive cell, and didn't keep that symmetry.", "Against the structure on which the magnetic orders were first compared, the lowest one's relaxation strains the crystal by up to 5.4% and shifts atoms by up to 0.21 Å."]}, "run_times": {"this_property": ["HSE06 single point with band energies, 2 runs (14 atoms, 18 k-points, bands at 9 k-points, spin-polarised): 13 to 28 min each on 16 vCPUs (Intel Xeon).", "PBEsol+U single point, 2 runs (14 atoms, 12 k-points, spin-polarised): 19 s to 2.8 min each on 4 vCPUs (Intel Xeon).", "PBEsol+U search for the lowest filling of the orbitals (14 atoms, 12 k-points, spin-polarised, light settings): 2.9 min on 4 vCPUs (Intel Xeon).", "r²SCAN+rVV10 single point with independent-particle optics (14 atoms, 120 k-points, 93 empty bands, k·p interpolation between the k-points, spin-polarised): 10 min on 32 vCPUs (AMD EPYC).", "r²SCAN+rVV10 single point with independent-particle optics (14 atoms, 120 k-points, 1 k-point for the optics, 50 empty bands, spin-polarised): 14 min on 16 vCPUs (Intel Xeon).", "Together these used 20 vCPU-hours."]}}